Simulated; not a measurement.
{"series": "Capture at the (0/-1) level of O_i in α-quartz SiO₂, alone and with a neighbouring defect", "what_changes": "the neighbour", "about": "These values are gathered from the members' own records, and the series may have further members that aren't given here. A pair of members is compared in the methods that have both. The methods disagree on it if two put it in opposite orders, each by more than any stated margin, and it's otherwise too close to tell if one is within that margin. Signs are counted likewise. A percentage is null where the mean size is within the margin. Agreement between methods doesn't show that they're right.", "quantities": [{"quantity": "the level above the valence band, in eV", "methods_and_checks": ["DFT, in supercells of 120 to 224 sites, with the screened hybrid HSE06, r²SCAN with 1/ε∞ of exact exchange (DD-r²SCAN), the middle-range hybrid HISS and plain r²SCAN. Each has its own band edges and its own curves, along the line between the two charges' minima. A small v is a vacancy. HSE06's levels passed their lab check, missing 55 measured ones, mostly in Si, Ge and GaN, by 0.13 eV on average (10% of the gap), while HISS's and r²SCAN's failed it. HSE06's differences within a host missed by 0.14 eV, nearly their own mean size, its only three in oxides were about 0.4 eV too shallow, and no gate oxide or silicon nitride was checked."], "members": [{"member": "O_i", "note": "Its own record has further notes.", "HSE06": 4.14, "DD-r²SCAN": 5.82, "HISS": 4.94, "r²SCAN": 3.09}, {"member": "O_i–O_i", "note": "Its own record has further notes.", "HSE06": 4.27, "HISS": 5.06, "r²SCAN": 3.42}, {"member": "Ge_Si–O_i", "note": "Its own record has further notes.", "HSE06": 3.86, "DD-r²SCAN": 5.48, "HISS": 4.65, "r²SCAN": 2.78}, {"member": "Zr_Si–O_i", "note": "Its own record has further notes.", "HSE06": 3.7, "DD-r²SCAN": 5.29, "HISS": 4.43, "r²SCAN": 2.66}, {"member": "Sn_Si–O_i", "note": "Its own record has further notes.", "HSE06": 3.34, "DD-r²SCAN": 4.92, "HISS": 4.08, "r²SCAN": 2.27}, {"member": "Hf_Si–O_i", "note": "Its own record has further notes.", "HSE06": 3.56, "DD-r²SCAN": 5.15, "HISS": 4.28, "r²SCAN": 2.53}], "agreement": {"margin": 0.03, "all methods": {"on_each_member's_sign": {"agree": 6, "disagree": 0}, "on_each_pair's_order": {"agree": 15, "disagree": 0}}, "HISS against HSE06": {"on_each_member's_sign": {"agree": 6, "disagree": 0}, "on_each_pair's_order": {"agree": 15, "disagree": 0}, "mean_difference": 0.762, "mean_absolute_difference_as_percent_of_the_mean_size": 20.0, "mean_absolute_difference_in_changes_between_members_as_percent_of_their_mean_size": 9.6}, "r²SCAN against HSE06": {"on_each_member's_sign": {"agree": 6, "disagree": 0}, "on_each_pair's_order": {"agree": 15, "disagree": 0}, "mean_difference": -1.02, "mean_absolute_difference_as_percent_of_the_mean_size": 26.8, "mean_absolute_difference_in_changes_between_members_as_percent_of_their_mean_size": 19.5}, "DD-r²SCAN against HSE06": {"on_each_member's_sign": {"agree": 5, "disagree": 0}, "on_each_pair's_order": {"agree": 10, "disagree": 0}, "mean_difference": 1.61, "mean_absolute_difference_as_percent_of_the_mean_size": 43.3, "mean_absolute_difference_in_changes_between_members_as_percent_of_their_mean_size": 12.1}}}, {"quantity": "the mean of the two charges' relaxation energies, in eV", "methods_and_checks": ["DFT, in supercells of 120 to 224 sites, with the screened hybrid HSE06, r²SCAN with 1/ε∞ of exact exchange (DD-r²SCAN), the middle-range hybrid HISS and plain r²SCAN. Each has its own band edges and its own curves, along the line between the two charges' minima. A small v is a vacancy. These missed their lab check: 20 in HSE06, mostly in GaN, were too large by 0.17 eV on average (53% of their mean), as an offset and not a factor, though changes within a host were good to 28%."], "members": [{"member": "O_i", "note": "Its own record has further notes. HSE06's, DD-r²SCAN's, HISS's and r²SCAN's rest on an extended curve.", "HSE06": 4.92, "DD-r²SCAN": 5.17, "HISS": 5.4, "r²SCAN": 4.25}, {"member": "O_i–O_i", "note": "Its own record has further notes.", "HSE06": 2.7, "HISS": 2.82, "r²SCAN": 2.43}, {"member": "Ge_Si–O_i", "note": "Its own record has further notes. HSE06's, DD-r²SCAN's, HISS's and r²SCAN's rest on an extended curve.", "HSE06": 4.71, "DD-r²SCAN": 5.12, "HISS": 5.02, "r²SCAN": 4.05}, {"member": "Zr_Si–O_i", "note": "Its own record has further notes. HSE06's and r²SCAN's rest on an extended curve.", "HSE06": 3.92, "DD-r²SCAN": 4.48, "HISS": 4.28, "r²SCAN": 3.35}, {"member": "Sn_Si–O_i", "note": "Its own record has further notes.", "HSE06": 3.56, "DD-r²SCAN": 4.14, "HISS": 4.01, "r²SCAN": 3.18}, {"member": "Hf_Si–O_i", "note": "Its own record has further notes. HSE06's, HISS's and r²SCAN's rest on an extended curve.", "HSE06": 3.83, "DD-r²SCAN": 4.44, "HISS": 4.45, "r²SCAN": 3.18}], "agreement": {"margin": 0.03, "all methods": {"on_each_member's_sign": {"agree": 6, "disagree": 0}, "on_each_pair's_order": {"agree": 13, "disagree": 1, "too_close_to_tell": 1}}, "HISS against HSE06": {"on_each_member's_sign": {"agree": 6, "disagree": 0}, "on_each_pair's_order": {"agree": 14, "disagree": 1}, "mean_absolute_difference_as_percent_of_the_mean_size": 9.9, "mean_absolute_difference_in_changes_between_members_as_percent_of_their_mean_size": 21.2}, "r²SCAN against HSE06": {"on_each_member's_sign": {"agree": 6, "disagree": 0}, "on_each_pair's_order": {"agree": 14, "disagree": 0, "too_close_to_tell": 1}, "mean_difference": -0.533, "mean_absolute_difference_as_percent_of_the_mean_size": 13.5, "mean_absolute_difference_in_changes_between_members_as_percent_of_their_mean_size": 19.9}, "DD-r²SCAN against HSE06": {"on_each_member's_sign": {"agree": 5, "disagree": 0}, "on_each_pair's_order": {"agree": 10, "disagree": 0}, "mean_difference": 0.482, "mean_absolute_difference_as_percent_of_the_mean_size": 11.5, "mean_absolute_difference_in_changes_between_members_as_percent_of_their_mean_size": 24.7}}}, {"quantity": "the classical barrier to capturing an electron, in eV, where the level is in the gap and the curves give one under 2.5", "methods_and_checks": ["DFT, in supercells of 120 to 224 sites, with the screened hybrid HSE06, r²SCAN with 1/ε∞ of exact exchange (DD-r²SCAN), the middle-range hybrid HISS and plain r²SCAN. Each has its own band edges and its own curves, along the line between the two charges' minima. A small v is a vacancy. These missed their lab check: half of 16 in HSE06 were 0.12 to 2.3 eV where the measured activation energy is under 0.09, so a high one doesn't show that the real capture is slow."], "members": [{"member": "O_i", "note": "Its own record has further notes. HSE06's, HISS's and r²SCAN's rest on an extended curve."}, {"member": "O_i–O_i", "note": "Its own record has further notes."}, {"member": "Ge_Si–O_i", "note": "Its own record has further notes. HSE06's, DD-r²SCAN's and r²SCAN's rest on an extended curve.", "DD-r²SCAN": 0.08}, {"member": "Zr_Si–O_i", "note": "Its own record has further notes. HSE06's, HISS's and r²SCAN's rest on an extended curve.", "HSE06": 0.04, "DD-r²SCAN": 0.0, "HISS": 0.05, "r²SCAN": 0.02}, {"member": "Sn_Si–O_i", "note": "Its own record has further notes. HSE06's, DD-r²SCAN's, HISS's and r²SCAN's rest on an extended curve.", "HSE06": 0.07, "DD-r²SCAN": 0.01, "HISS": 0.08, "r²SCAN": 0.03}, {"member": "Hf_Si–O_i", "note": "Its own record has further notes. HSE06's, HISS's and r²SCAN's rest on an extended curve.", "HSE06": 0.02, "DD-r²SCAN": 0.0, "HISS": 0.04, "r²SCAN": 0.0}]}, {"quantity": "the classical barrier to capturing a hole, in eV, where the level is in the gap and the curves give one under 2.5", "methods_and_checks": ["DFT, in supercells of 120 to 224 sites, with the screened hybrid HSE06, r²SCAN with 1/ε∞ of exact exchange (DD-r²SCAN), the middle-range hybrid HISS and plain r²SCAN. Each has its own band edges and its own curves, along the line between the two charges' minima. A small v is a vacancy. These missed their lab check: half of 16 in HSE06 were 0.12 to 2.3 eV where the measured activation energy is under 0.09, so a high one doesn't show that the real capture is slow."], "members": [{"member": "O_i", "note": "Its own record has further notes.", "HSE06": 0.09, "r²SCAN": 0.02}, {"member": "O_i–O_i", "note": "Its own record has further notes. HSE06's is not found, as the level stops moving. HISS's rests on an extended curve."}, {"member": "Ge_Si–O_i", "note": "Its own record has further notes.", "HSE06": 0.07, "r²SCAN": 0.01}, {"member": "Zr_Si–O_i", "note": "Its own record has further notes.", "r²SCAN": 0.09}, {"member": "Sn_Si–O_i", "note": "Its own record has further notes.", "HSE06": 0.09, "r²SCAN": 0.02}, {"member": "Hf_Si–O_i", "note": "Its own record has further notes.", "r²SCAN": 0.07}]}]}